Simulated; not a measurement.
{"formula": "Sr2Zn4SnSi3", "space_group": "P-4m2", "property": "electric field gradients and quadrupole couplings", "method": {"name": "r²SCAN", "program": "dft", "known_error": "In our tests on 74 crystals, 83 quadrupole couplings of various elements lay typically 10% from the measured ones, and within 25% four times in five, though small ones can be far off."}, "notes": ["The gradients are for atoms at rest. Vzz is the tensor's principal value of largest size. A coupling is the size of eQVzz/h, for the isotope's tabulated quadrupole moment Q (Stone, IAEA, INDC(NDS)-0833, 2021). A site's number counts its element's sites in the structure's order.", "Spin–orbit coupling is left out, which can move the gradients at and beside Sn. In our tests it moved some heavy elements' by next to nothing, and Bi's in Bi₂Se₃ by over half."], "caution": "Some of these results are doubtful; see the notes after them.", "structure": {"cell": {"a": 4.371, "c": 10.637}, "sites": [["Sr", "2g", 0, 0.5, 0.238], ["Zn", "1a", 0, 0, 0], ["Zn", "1b", 0.5, 0.5, 0], ["Zn", "2g", 0, 0.5, 0.6456], ["Sn", "1c", 0.5, 0.5, 0.5], ["Si", "1d", 0, 0, 0.5], ["Si", "2g", 0, 0.5, 0.8727]], "relaxed_in": "r²SCAN", "starting_structure": "a calculated one from the Alexandria database"}, "values": {"sites": {"Sr": {"Vzz_1e21_V_per_m2": 2.61, "asymmetry": 0.03, "isotope": "87Sr", "quadrupole_coupling_size_MHz": 19.3, "highest_NQR_line_MHz": 3.21}, "Zn1": {"Vzz_1e21_V_per_m2": -2.48, "asymmetry": 0.0, "Vzz_axis": "along c", "isotope": "67Zn", "quadrupole_coupling_size_MHz": 7.3, "highest_NQR_line_MHz": 2.19}, "Zn2": {"Vzz_1e21_V_per_m2": -2.53, "asymmetry": 0.0, "Vzz_axis": "along c", "isotope": "67Zn", "quadrupole_coupling_size_MHz": 7.46, "highest_NQR_line_MHz": 2.24}, "Zn3": {"Vzz_1e21_V_per_m2": -3.95, "asymmetry": 0.25, "Vzz_axis": "along c (towards a neighbouring Si)", "isotope": "67Zn", "quadrupole_coupling_size_MHz": 11.6, "highest_NQR_line_MHz": 3.45}, "Sn": {"Vzz_1e21_V_per_m2": -19.5, "asymmetry": 0.0}, "Si1": {"Vzz_1e21_V_per_m2": -4.35, "asymmetry": 0.0}, "Si2": {"Vzz_1e21_V_per_m2": 0.28, "asymmetry": 0.07}}}, "ground_state": {"method": "r²SCAN", "program": "dft", "energy_above_hull_meV_per_atom": 50, "magnetic_order": "none"}, "notes_on_the_results": {"notes": ["At Sr, Sn, Si1 and Si2, a coarser mesh of k-points may change the gradient by up to a quarter, or by 0.04 × 10²¹ V/m² where it is small."]}, "run_times": {"this_property": ["r²SCAN single point with electric field gradients, 2 runs (10 atoms): 13 s (968 k-points) and 21 s (1,960 k-points) on 16 vCPUs (AMD EPYC)."]}}